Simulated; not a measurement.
{"formula": "SiSeS", "space_group": "Ima2", "property": "effective masses", "method": {"name": "r²SCAN+rVV10 without spin–orbit coupling or phonons, as the bare bands' conductivity masses, averaged over each edge's carriers at 300 K", "program": "The DFT code and BoltzTraP2 26.3.1", "known_error": "In our tests against HSE06 with spin–orbit coupling, r²SCAN's mean masses were 8% off for the electrons of 12 semiconductors and 13% off for the holes of nine, which were mostly too light."}, "notes": ["A carrier's mass is the harmonic mean over directions.", "The distance to the next band is the least at one k-point, among the states within 0.1 eV of the edge.", "Coordinates of k are in the reciprocal axes of the conventional cell.", "The remaining notes are on the crystal's structure and ground state.", "The gap in r²SCAN+rVV10 is typically 20 to 30% too narrow, by our tests."], "values": {"electron_mass_mₑ": 0.88, "electron_masses_by_direction_mₑ": {"along b": 0.64, "along c": 0.67, "along a": 2.7}, "electron_density_of_states_mass_mₑ": 1.5, "effective_density_of_conduction_states_at_300_K_per_cm3": 4.4e+19, "conduction_bottom_at": "near k = (0.07, 1, 0)", "distance_to_the_next_conduction_band_eV": 1.13, "hole_mass_mₑ": 1.8, "hole_masses_by_direction_mₑ": {"along a": 1.2, "along c": 1.4, "along b": 9.5}, "hole_density_of_states_mass_mₑ": 3.3, "effective_density_of_valence_states_at_300_K_per_cm3": 1.5e+20, "valence_top_at": "near k = (0, 0, 0.57)", "distance_to_the_next_valence_band_eV": 0.78}, "structure": {"cell": {"a": 5.67, "b": 9.736, "c": 5.747}, "sites": [["Si", "4a", 0, 0, 0], ["Se", "4b", 0.25, 0.1278, 0.2209], ["S", "4b", 0.25, 0.6118, 0.2947]], "relaxed_in": "r²SCAN+rVV10", "starting_structure": "a calculated one from the Open Quantum Materials Database"}, "ground_state": {"method": "r²SCAN+rVV10", "program": "dft", "energy_above_hull_meV_per_atom": 18, "magnetic_order": "none"}, "run_times": {"this_property": ["r²SCAN+rVV10 single point with band energies, 3 runs (6 atoms, 72 k-points): from 7 s (bands at 2 k-points) to 11 s (bands at 58 k-points) on 4 vCPUs (AMD EPYC), summing to 26 s.", "r²SCAN+rVV10 single point with band energies, 4 runs (6 atoms, 72 k-points): from 9 s (bands at 262 k-points) to 10 s (bands at 254 k-points) on 16 vCPUs (AMD EPYC), summing to 37 s.", "BoltzTraP2, band interpolation and Boltzmann transport (6 atoms, 2 bands, 538 irreducible k-points): 22 s on 4 vCPUs (AMD EPYC).", "Together these used 13 vCPU-minutes."]}}